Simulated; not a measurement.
{"formula": "TlHgAlF6", "space_group": "Imma", "property": "electric field gradients and quadrupole couplings", "method": {"name": "r²SCAN", "program": "dft", "known_error": "These runs use's own PAW data, which differ from the ground state's."}, "notes": ["The gradients are for atoms at rest. Vzz is the tensor's principal value of largest size. A coupling is the size of eQVzz/h, for the isotope's tabulated quadrupole moment Q (Stone, IAEA, INDC(NDS)-0833, 2021). A site's number counts its element's sites in the structure's order.", "Spin–orbit coupling is left out, which can move the gradients at and beside Tl and Hg. In our tests it moved some heavy elements' by next to nothing, and Bi's in Bi₂Se₃ by over half.", "We haven't compared a gradient at Tl and Hg with measurement, so the known error doesn't cover it.", "The remaining notes are on the crystal's structure and ground state.", "Without spin–orbit coupling, the gap in r²SCAN of a halide of Tl or Pb is typically about 10% too narrow."], "caution": "Some of these results are doubtful; see the notes after them.", "values": {"sites": {"Tl": {"Vzz_1e21_V_per_m2": 3.45, "asymmetry": 0.26}, "Hg": {"Vzz_1e21_V_per_m2": 20.9, "asymmetry": 0.78, "Vzz_axis": "at 89° to its shortest bond (to F)", "isotope": "201Hg", "quadrupole_coupling_size_MHz": 196, "highest_NQR_line_MHz": 108}, "Al": {"Vzz_1e21_V_per_m2": 2.14, "asymmetry": 0.04, "isotope": "27Al", "quadrupole_coupling_size_MHz": 7.59, "highest_NQR_line_MHz": 2.28}, "F1": {"Vzz_1e21_V_per_m2": 9.45, "asymmetry": 0.2}, "F2": {"Vzz_1e21_V_per_m2": 9.83, "asymmetry": 0.94}, "F3": {"Vzz_1e21_V_per_m2": 5.78, "asymmetry": 0.83}}}, "structure": {"cell": {"a": 7.166, "b": 7.511, "c": 9.994}, "sites": [["Tl", "4e", 0, 0.25, 0.5924], ["Hg", "4a", 0, 0, 0], ["Al", "4c", 0.25, 0.25, 0.25], ["F", "4e", 0, 0.25, 0.2149], ["F", "4e", 0, 0.25, 0.8866], ["F", "16j", 0.2225, 0.0818, 0.376]], "relaxed_in": "r²SCAN", "starting_structure": "a calculated one from the Alexandria database"}, "ground_state": {"method": "r²SCAN", "program": "dft", "energy_above_hull_meV_per_atom": 4, "magnetic_order": "none"}, "notes_on_the_results": {"notes": ["Where the asymmetry is near 1, Vzz's sign and axis say little."]}, "run_times": {"this_property": ["r²SCAN single point with electric field gradients (18 atoms, 144 k-points): 25 s on 4 vCPUs (Intel Xeon)."]}}